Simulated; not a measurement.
{"formula": "Pd9Au2Sn", "space_group": "P4/mmm", "property": "electric field gradients and quadrupole couplings", "method": {"name": "r²SCAN", "program": "our DFT code", "known_error": "These runs use's own PAW data, which differ from the ground state's."}, "notes": ["The gradients are for atoms at rest. Vzz is the tensor's principal value of largest size. A coupling is the size of eQVzz/h, for the isotope's tabulated quadrupole moment Q (Stone, IAEA, INDC(NDS)-0833, 2021). A site's number counts its element's sites in the structure's order.", "Spin–orbit coupling is left out, which can move the gradients at and beside Au and Sn. In our tests it moved some heavy elements' by next to nothing, and Bi's in Bi₂Se₃ by over half."], "caution": "Some of these results are doubtful; see the notes after them.", "values": {"sites": {"Pd1": {"Vzz_1e21_V_per_m2": -5.91, "asymmetry": 0.0, "isotope": "105Pd", "quadrupole_coupling_size_MHz": 94.3, "highest_NQR_line_MHz": 28.3}, "Pd2": {"Vzz_1e21_V_per_m2": 2.25, "asymmetry": 0.19, "isotope": "105Pd", "quadrupole_coupling_size_MHz": 35.9, "highest_NQR_line_MHz": 10.7}, "Pd3": {"Vzz_1e21_V_per_m2": 3.21, "asymmetry": 0.0, "isotope": "105Pd", "quadrupole_coupling_size_MHz": 51.3, "highest_NQR_line_MHz": 15.4}, "Pd4": {"Vzz_1e21_V_per_m2": -3.33, "asymmetry": 0.81, "isotope": "105Pd", "quadrupole_coupling_size_MHz": 53.2, "highest_NQR_line_MHz": 14.5}, "Au": {"Vzz_1e21_V_per_m2": 0.99, "asymmetry": 0.0, "Vzz_axis": "along c", "isotope": "197Au", "quadrupole_coupling_size_MHz": 13.1, "highest_NQR_line_MHz": 6.53}, "Sn": {"Vzz_1e21_V_per_m2": -3.36, "asymmetry": 0.0}}}, "structure": {"cell": {"a": 4.01, "c": 11.696}, "sites": [["Pd", "1a", 0, 0, 0], ["Pd", "2e", 0, 0.5, 0.5], ["Pd", "2g", 0, 0, 0.333], ["Pd", "4i", 0, 0.5, 0.1652], ["Au", "2h", 0.5, 0.5, 0.334], ["Sn", "1c", 0.5, 0.5, 0]], "relaxed_in": "r²SCAN", "starting_structure": "a calculated one from the Alexandria database"}, "ground_state": {"method": "r²SCAN", "program": "our DFT code", "energy_above_hull_meV_per_atom": 14, "magnetic_order": "none"}, "notes_on_the_results": {"notes": ["At Au, a coarser mesh of k-points changes the gradient by 11%.", "By Löwdin's projections in our DFT code, Au's d orbitals hold 9.70 electrons, and dxy + dx²−y² − (dxz + dyz)/2 − dz² is 0.00, with z along the axis of Vzz. These counts move charge from anions to cations, so they compare only between sites with like neighbours, and to about 0.03 electron. A positive imbalance makes Vzz more positive, but uneven p orbitals, which aren't counted, often outweigh it.", "The gradient at Pd1, Pd2, Pd3 and Pd4 is what is left of large parts that cancel. In our repeats of gradients over 0.3 × 10²¹ V/m² that passed our other checks, our DFT code's and VASP's sizes differed by over a quarter at 3 of 36 sites of Pd.", "The gradient at Au is less sure than the known error says. Those of linear gold(I) were 11 to 38% too small, and those of square-planar gold(III) up to 1.9 mm/s off, most of all where the measured one is near zero.", "At Pd1, Pd2, Pd3, Pd4 and Sn, a coarser mesh of k-points may change the gradient by up to a quarter, or by 0.04 × 10²¹ V/m² where it is small.", "Where the asymmetry is near 1, Vzz's sign and axis say little."]}, "run_times": {"this_property": ["Our DFT code, r²SCAN single point with electric field gradients (12 atoms, 968 k-points): 84 s on 4 vCPUs (Intel Xeon).", "Our DFT code, r²SCAN single point with electric field gradients on a coarser k-mesh as a check (12 atoms, 432 k-points): 18 s on 4 vCPUs (Intel Xeon).", "Our DFT code, r²SCAN single point (12 atoms, 432 k-points): 44 s on 4 vCPUs (Intel Xeon).", "Together these used 9.7 vCPU-minutes."]}}